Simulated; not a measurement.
{"formula": "C20H22Cl2N2O6PdS2", "space_group": "P-1", "property": "orbital make-up of the electronic states", "method": {"name": "r²SCAN+rVV10, with Löwdin's projections of the states", "program": "our DFT code", "known_error": "In our tests on 61 crystals, our DFT code and VASP agreed within 0.05 eV on a centre and 1 point on a share nine times in ten, but another choice of orbitals often changes a share by 10 to 60% of itself, and typically moves a centre by 0.1 eV, or by 0.3 for an early metal's d and 0.7 for a metal's p."}, "notes": ["Our DFT code projects the states on free atoms' orbitals, made orthogonal by Löwdin's method, and our own script averages over energy, so counts and shares are approximate.", "A shell's centre is the mean energy of the middle 80% of its filled states, over all its element's atoms, and its marks are the means around their 10% and 90% points. Its count includes its share of the bonds, so a formally empty shell has one too.", "Energies are from the valence-band top, and states are counted down to −12 eV. A shell may have gaps between its marks, so its centre is a mean and needn't be a level. Weight in a distant band can pull a mark far out, and the centre too.", "The shares of the highest filled and the lowest empty state are means over any states that are degenerate with them. Those within 0.3 eV can differ, since a flatter band nearby can outweigh that state.", "The rest of the states lies in shells that aren't named, such as most elements' outer s, or in no orbital, as between the atoms. Most metals' empty p shells aren't projected on, so their neighbours' counts and shares take in part of that weight."], "caution": "Some of these results are doubtful; see the notes after them.", "structure": {"cell": {"a": 7.11, "b": 7.35, "c": 11.273, "alpha": 96.18, "beta": 102.74, "gamma": 90.2}, "sites": [["N", "2i", 0.2575, 0.2835, 0.5258], ["H", "2i", 0.0258, 0.8857, 0.777], ["H", "2i", 0.0836, 0.5404, 0.3209], ["H", "2i", 0.1386, 0.3593, 0.7465], ["H", "2i", 0.1383, 0.5709, 0.6773], ["H", "2i", 0.1811, 0.8477, 0.2101], ["H", "2i", 0.1815, 0.9326, 0.533], ["H", "2i", 0.3342, 0.7354, 0.0208], ["H", "2i", 0.3515, 0.774, 0.8701], ["H", "2i", 0.3922, 0.5507, 0.9192], ["H", "2i", 0.4013, 0.631, 0.3247], ["H", "2i", 0.4035, 0.7153, 0.6468], ["Pd", "1a", 0, 0, 0], ["C", "2i", 0.048, 0.1824, 0.1641], ["C", "2i", 0.0655, 0.4867, 0.728], ["C", "2i", 0.254, 0.2222, 0.2125], ["C", "2i", 0.3111, 0.6753, 0.926], ["C", "2i", 0.3203, 0.8959, 0.2665], ["C", "2i", 0.3199, 0.9784, 0.59], ["C", "2i", 0.3776, 0.08, 0.2743], ["C", "2i", 0.3818, 0.1595, 0.5985], ["C", "2i", 0.4411, 0.7744, 0.3301], ["C", "2i", 0.4423, 0.8592, 0.6541], ["O", "2i", 0.0961, 0.2262, 0.4697], ["O", "2i", 0.3198, 0.4382, 0.5227], ["O", "2i", 0.3285, 0.3715, 0.2059], ["S", "2i", 0.0615, 0.6083, 0.8745], ["Cl", "2i", 0.2245, 0.158, 0.9251]], "relaxed_in": "r²SCAN+rVV10", "starting_structure": "a measured one from the Crystallography Open Database"}, "values": {"filled_shells": {"N 2p": {"electrons_per_atom": 1.8, "centre_eV": -8.72, "lower_mark_eV": -9.3, "upper_mark_eV": -7.1}, "H 1s": {"electrons_per_atom": 0.6, "centre_eV": -6.03, "lower_mark_eV": -10.0, "upper_mark_eV": -3.6}, "Pd 4d": {"electrons_per_atom": 8.9, "centre_eV": -1.41, "lower_mark_eV": -4.0, "upper_mark_eV": -0.1}, "C 2p": {"electrons_per_atom": 2.8, "centre_eV": -5.36, "lower_mark_eV": -9.4, "upper_mark_eV": -1.8}, "O 2p": {"electrons_per_atom": 4.4, "centre_eV": -4.06, "lower_mark_eV": -8.8, "upper_mark_eV": -1.4}, "S 3p": {"electrons_per_atom": 3.1, "centre_eV": -4.57, "lower_mark_eV": -7.5, "upper_mark_eV": -2.0}, "Cl 3p": {"electrons_per_atom": 5.6, "centre_eV": -1.78, "lower_mark_eV": -3.6, "upper_mark_eV": -0.2}}, "shares_within_0.3_eV_of_the_valence_band_top_percent": {"Pd 4d": 50, "Cl 3p": 44, "O 2p": 2, "C 2p": 1, "H 1s": 1, "the rest": 1}, "shares_within_0.3_eV_of_the_conduction_band_bottom_percent": {"O 2p": 40, "C 2p": 33, "N 2p": 22, "Pd 4d": 1, "Cl 3p": 1, "H 1s": 1, "the rest": 3}, "shares_of_the_highest_filled_state_percent": {"Pd 4d": 52, "Cl 3p": 46, "C 2p": 1, "the rest": 1}, "shares_of_the_lowest_empty_state_percent": {"O 2p": 41, "C 2p": 32, "N 2p": 21, "Pd 4d": 1, "H 1s": 1, "Cl 3p": 1, "the rest": 3}}, "ground_state": {"method": "r²SCAN+rVV10", "program": "our DFT code", "energy_above_hull_meV_per_atom": 374, "magnetic_order": "none"}, "notes_on_the_results": {"notes": ["What a shell has below the lowest energy that is counted, as in the 2s bands of N, O and F, is left out, so its count can be short. That limit may run through a band here, so the marks and centres of H 1s may depend on it.", "The remaining notes are on the crystal's structure and ground state.", "In our tests on crystals of molecules, so narrow a gap in r²SCAN+rVV10 was typically 25 to 40% narrower than HSE06's."]}, "run_times": {"this_property": ["Our DFT code, r²SCAN+rVV10 single point with density of states (55 atoms, 48 k-points, 320-point k-mesh for the density of states): 1.9 min on 16 vCPUs (AMD EPYC)."]}}